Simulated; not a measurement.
{"formula": "SrIn(PO4)2", "space_group": "C2/m", "property": "orbital make-up of the electronic states", "method": {"name": "r²SCAN, with Löwdin's projections of the states", "program": "our DFT code", "known_error": "In our tests on 61 crystals, our DFT code and VASP agreed within 0.05 eV on a centre and 1 point on a share nine times in ten, but another choice of orbitals often changes a share by 10 to 60% of itself, and typically moves a centre by 0.1 eV, or by 0.3 for an early metal's d and 0.7 for a metal's p."}, "notes": ["Our DFT code projects the states on free atoms' orbitals, made orthogonal by Löwdin's method, and our own script averages over energy, so counts and shares are approximate.", "A shell's centre is the mean energy of the middle 80% of its filled states, over all its element's atoms, and its marks are the means around their 10% and 90% points. Its count includes its share of the bonds, so a formally empty shell has one too.", "What a shell has below the lowest energy that is counted, as in the 2s bands of N, O and F, is left out, so its count can be short.", "Energies are from the Fermi level, and states are counted down to −12 eV, or −17 for In 5s. A shell may have gaps between its marks, so its centre is a mean and needn't be a level. Weight in a distant band can pull a mark far out, and the centre too.", "Densities of states are of both spins, and are converged to about 5%, except beside narrow peaks and in dips. Those at the Fermi level are averaged over about 0.1 eV, so beside a steep edge they take in its tail.", "The rest of the states lies in shells that aren't named, such as most elements' outer s, or in no orbital, as between the atoms. Most metals' empty p shells aren't projected on, so their neighbours' counts and shares take in part of that weight.", "The empty d shell of Sr is projected on for the shares, and not for the counts.", "The d shell of Sr is wide enough to take in part of the neighbours' states, so its weight at the Fermi level can be too high.", "These states are calculated without spin–orbit coupling, which would split In 5p.", "The remaining notes are on the crystal's structure and ground state.", "r²SCAN can give a metal moments that are too large, or that the real one lacks, and can choose the wrong order."], "caution": "The crystal's structure or ground state is in some doubt; see the notes after the results.", "structure": {"cell": {"a": 8.178, "b": 5.336, "c": 7.594, "beta": 92.59}, "sites": [["Sr", "2a", 0, 0, 0], ["In", "2c", 0, 0, 0.5], ["P", "4i", 0.3716, 0, 0.7227], ["O", "4i", 0.2549, 0, 0.5586], ["O", "4i", 0.2928, 0, 0.901], ["O", "8j", 0.0216, 0.262, 0.2858]], "relaxed_in": "r²SCAN", "starting_structure": "a calculated one from the Alexandria database"}, "values": {"filled_shells": {"In 5s": {"electrons_per_atom": 0.5, "centre_eV": -6.32, "lower_mark_eV": -8.2, "upper_mark_eV": -2.7}, "In 5p": {"electrons_per_atom": 0.7, "centre_eV": -4.71, "lower_mark_eV": -7.4, "upper_mark_eV": -2.1}, "P 3p": {"electrons_per_atom": 1.0, "centre_eV": -4.63, "lower_mark_eV": -5.9, "upper_mark_eV": -2.6}, "O 2p": {"electrons_per_atom": 5.0, "centre_eV": -2.49, "lower_mark_eV": -5.8, "upper_mark_eV": -0.4}}, "states_at_the_fermi_level_per_eV_per_atom": 0.42, "mean_states_per_eV_per_atom_in_ranges_from_the_fermi_level": {"−1.5 to 0 eV": 0.66, "−0.3 to 0 eV": 0.59, "0 to 0.3 eV": 0.27, "0 to 1.5 eV": 0.056}, "shares_at_the_fermi_level_percent": {"O 2p": 97, "Sr 4d": 1, "the rest": 2}, "states_at_the_fermi_level_per_eV_per_atom_of_its_element": {"Sr 4d": 0.026, "In 5s": 0.003, "In 5p": 0.015, "P 3p": 0.008, "O 2p": 0.62}}, "ground_state": {"method": "r²SCAN", "program": "our DFT code", "energy_above_hull_meV_per_atom": 101, "magnetic_order": "ferromagnetic", "kind_of_order_is_decided_in_this_method": false}, "notes_on_the_results": {"notes": ["Within 1.5 eV of the Fermi level the density of states, per eV and atom and averaged over about 0.1 eV, is highest (1.29) at −0.60 eV. It stays above half of that from −0.83 to −0.23 eV. Within 1.5 eV of the Fermi level it is lowest (0.000) at the upper end of that range.", "The remaining notes are on the crystal's structure and ground state.", "The magnetic order is undecided, since a rougher run with opposed spins, which are slight within the atomic spheres, ended near or below parallel spins and wasn't followed up.", "The ground state's Fermi level lies about 0.4 eV below a gap of about 4.7 eV, with 1 hole between them for every 12 atoms. The crystal's carriers and moments are those of holes in its anions' p bands. A functional without exact exchange spreads such holes too far, and so can a hybrid on the same symmetric structure. A real crystal would probably trap them, on single anions or in bonds between two, and not be a magnetic metal."]}, "run_times": {"this_property": ["Our DFT code, r²SCAN single point with density of states, 2 runs (12 atoms, 320 k-points, 2,025-point k-mesh for the density of states, spin-polarised): 79 to 80 s each on 16 vCPUs (AMD EPYC).", "Of these, the runs added for the analysis of the shells (methods run: r²SCAN) used 21 vCPU-minutes.", "Of these, the runs added for the analysis of the Fermi level (methods run: r²SCAN) used 21 vCPU-minutes.", "A calculation may also rest on runs that weren't added for it."]}}